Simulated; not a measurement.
{"formula": "TeI4", "space_group": "I4_1/amd", "property": "relaxed structure and ground state", "method": {"name": "OFR2", "program": "VASP 6.6.1", "in_general": "The crystal is relaxed with density functional theory in VASP, a plane-wave PAW code, using OFR2, a meta-GGA functional that takes the density's Laplacian in place of the orbitals' kinetic energy, with spin. DFT starts from a learned potential's guess (PET-MAD or PET-OMat) where that lies near the starting structure, and from the starting structure too where the guess goes far. A few collinear magnetic orders are tried wherever a moment survives, and the relaxation keeps the starting symmetry unless such an order lowers it. All this is at 0 K, for perfectly ordered crystals, without zero-point energy, spin–orbit coupling, a Hubbard U or long-range dispersion forces. VASP gives the energies, forces and stresses, and our own optimiser moves the atoms and the cell, with the stress corrected for the finite cutoff. In our tests 14 of 17 magnets with up to four atoms gave a result, for 4 to 38 core-hours each, and most larger ones hadn't after three hours on 16 CPUs. Its stress missed its energy's slope by enough to move the volumes of elemental H, Mn and Fe by 4 to 5%, and its forces on Zr were noisy by up to 0.08 eV/Å. Two elements that it doesn't take here converged in it to energies that seem too low by over 0.1 eV per atom, and a compound could do the same.", "caveats": ["Spin–orbit coupling, which is left out, may narrow this gap. In our tests on 207 iodides, pooled over methods from PBE and r²SCAN to hybrids and G₀W₀, it took 0.2 eV off the gap in the median, and up to 0.5.", "In our tests this functional took one or more elements, which it isn't run on, to energies that seem too low by over 0.1 eV per atom. A compound could do the same."]}, "values": {"volume_Å3_per_atom": 42.08, "density_g_per_cm3": 5.01, "formation_energy_eV_per_atom": -0.109, "band_gap_eV": 1.64, "least_direct_gap_eV": 1.68, "magnetic_order": "none"}, "structure": {"origin_choice": 2, "cell": {"a": 16.91, "c": 11.772}, "sites": [["Te", "16h", 0, 0.1115, 0.2296], ["I", "16h", 0, 0.1212, 0.5038], ["I", "16h", 0, 0.1265, -0.0044], ["I", "32i", 0.1228, 0.0022, 0.2397]], "relaxed_in": "OFR2", "starting_structure": "a calculated one from the Materials Project", "before_relaxation": {"space_group": "I4_1/amd", "origin_choice": 2, "cell": {"a": 17.337, "c": 12.095}, "sites": [["Te", "16h", 0, 0.1116, 0.23], ["I", "16h", 0, 0.124, 0.5014], ["I", "16h", 0, 0.1259, 0.0015], ["I", "32i", 0.1201, 0.0045, 0.2399]]}}, "notes_on_the_results": {"notes": ["Relaxed TeI₄: space group I4_1/amd, 40 atoms in the primitive cell, 42.08 Å³ per atom, 5.01 g/cm³", "Neighbours: Te has 6 I (3 at 2.77 to 2.78 and 3 at 3.20 to 3.23 Å). I1 has 3 Te (2 at 3.20 and 1 at 3.23 Å). I2 has 1 Te at 2.77 Å. I3 has 1 Te at 2.78 Å.", "The strongest bonds, judged by their lengths, form separate Te₄I₁₆ groups, and the shortest contact between those is I–I at 4.09 Å.", "Formation energy: −0.109 eV per atom, from trigonal Te (space group P3_121) and solid I₂ (space group Cmce).", "Magnetism: no moments survive from a start with parallel spins.", "Band gap (OFR2): 1.64 eV, indirect, from the zone-boundary point k = (0.5, 0, 0.5) to a point near k = (0, 0, 0.53). At their nearest, the two edges' k-points lie 0.19 Å⁻¹ apart. The least direct gap is 1.68 eV, at a point near k = (0.31, 0, 0.48). Spin–orbit coupling, which is left out, may narrow this gap. In our tests on 207 iodides, pooled over methods from PBE and r²SCAN to hybrids and G₀W₀, it took 0.2 eV off the gap in the median, and up to 0.5. Here k is in the reciprocal axes of the conventional cell."]}, "run_times": {"this_calculation": ["The learned potential PET-MAD, first guess at the structure, which DFT may not use (40 atoms): 12 s on 4 vCPUs (AMD EPYC).", "VASP, OFR2 single point (40 atoms, 4 k-points, spin-polarised, light settings): 38 min on 16 vCPUs (AMD EPYC).", "The learned potential PET-OMat, finite-difference Hessian to precondition DFT's relaxation, 2 runs (40 atoms): 9 to 12 s each on 4 vCPUs (AMD EPYC).", "VASP, OFR2 relaxation (40 atoms, 4 k-points, 5 steps): 84 min on 16 vCPUs (Intel Xeon).", "VASP, OFR2 relaxation (40 atoms, 3×3×3 k-mesh, 3 steps): 30 min on 32 vCPUs (Intel Xeon).", "VASP, OFR2 single point with band energies, 2 runs (40 atoms, 2×2×2 k-mesh): 82 min (bands at 60 k-points) and 3.0 h (bands at 131 k-points) on 16 vCPUs (AMD EPYC).", "Together these used 118 vCPU-hours."]}}